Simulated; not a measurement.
{"formula": "La2YScSe6", "space_group": "P2_1/c", "property": "orbital make-up of the electronic states", "method": {"name": "r²SCAN+rVV10, with Löwdin's projections of the states", "program": "our DFT code", "known_error": "In our tests on 61 crystals, our DFT code and VASP agreed within 0.05 eV on a centre and 1 point on a share nine times in ten, but another choice of orbitals often changes a share by 10 to 60% of itself, and typically moves a centre by 0.1 eV, or by 0.3 for an early metal's d and 0.7 for a metal's p."}, "notes": ["Our DFT code projects the states on free atoms' orbitals, made orthogonal by Löwdin's method, and our own script averages over energy, so counts and shares are approximate.", "A shell's centre is the mean energy of the middle 80% of its filled states, over all its element's atoms, and its marks are the means around their 10% and 90% points. Its count includes its share of the bonds, so a formally empty shell has one too.", "The shares of the highest filled and the lowest empty state are means over any states that are degenerate with them. Those within 0.3 eV can differ, since a flatter band nearby can outweigh that state.", "The rest of the states lies in shells that aren't named, such as most elements' outer s, or in no orbital, as between the atoms. Most metals' empty p shells aren't projected on, so their neighbours' counts and shares take in part of that weight.", "The d shells of La, Y and Sc are wide enough to take in part of the neighbours' states, so their weight in the filled states can be too high.", "The f shell of La is empty in the free atom, so its count is mixed in from other states, and its weight in the filled states depends much on the projection.", "r²SCAN puts the empty f levels of La too low, so their share of the lowest empty states can be too high.", "These states are calculated without spin–orbit coupling, which would split Se 4p.", "The remaining notes are on the crystal's structure and ground state.", "The gap in r²SCAN+rVV10 is typically 20 to 30% too narrow, by our tests."], "values": {"filled_shells": {"La 5d": {"electrons_per_atom": 1.7, "centre_eV": null, "lower_mark_eV": null, "upper_mark_eV": -1.1}, "La 4f": {"electrons_per_atom": 0.2, "centre_eV": -1.45, "lower_mark_eV": -3.0, "upper_mark_eV": -0.6}, "Y 4d": {"electrons_per_atom": 1.8, "centre_eV": null, "lower_mark_eV": null, "upper_mark_eV": -1.2}, "Sc 3d": {"electrons_per_atom": 1.6, "centre_eV": null, "lower_mark_eV": null, "upper_mark_eV": -1.2}, "Se 4p": {"electrons_per_atom": 4.7, "centre_eV": -2.07, "lower_mark_eV": -3.5, "upper_mark_eV": -0.8}}, "shares_within_0.3_eV_of_the_valence_band_top_percent": {"Se 4p": 91, "La 5d": 2, "La 4f": 2, "Y 4d": 2, "Sc 3d": 1, "the rest": 2}, "shares_within_0.3_eV_of_the_conduction_band_bottom_percent": {"Sc 3d": 42, "La 5d": 19, "Y 4d": 15, "La 4f": 14, "Se 4p": 6, "the rest": 5}, "shares_of_the_highest_filled_state_percent": {"Se 4p": 95, "La 5d": 3, "the rest": 2}, "shares_of_the_lowest_empty_state_percent": {"Sc 3d": 46, "Y 4d": 21, "La 4f": 18, "La 5d": 7, "Se 4p": 4, "the rest": 4}}, "structure": {"cell": {"a": 6.877, "b": 7.649, "c": 12.235, "beta": 123.53}, "sites": [["La", "4e", 0.2924, 0.1023, 0.752], ["Y", "2a", 0, 0, 0], ["Sc", "2d", 0.5, 0, 0.5], ["Se", "4e", 0.1214, 0.041, 0.2575], ["Se", "4e", 0.2432, 0.6792, 0.0643], ["Se", "4e", 0.3993, 0.1901, 0.0654]], "relaxed_in": "r²SCAN+rVV10", "starting_structure": "a calculated one from the Alexandria database"}, "ground_state": {"method": "r²SCAN+rVV10", "program": "our DFT code", "energy_above_hull_meV_per_atom": 15, "magnetic_order": "none"}, "notes_on_the_results": {"notes": ["Part of La 5d lies far down, among the s bands, which pull its lower mark down to −10.8 eV, and can pull its centre too, which comes out at −3.06 eV, so neither is given as a value.", "Part of Y 4d lies far down, among the s bands, which pull its lower mark down to −11.7 eV, and can pull its centre too, which comes out at −3.31 eV, so neither is given as a value.", "Part of Sc 3d lies far down, among the s bands, which pull its lower mark down to −8.2 eV, and can pull its centre too, which comes out at −2.50 eV, so neither is given as a value.", "Energies are from the valence-band top, and states are counted down to −12 eV, or −17 for La 5d, Y 4d, Sc 3d and Se 4p. A shell may have gaps between its marks, so its centre is a mean and needn't be a level. Weight in a distant band can pull a mark far out, and the centre too."]}, "run_times": {"this_property": ["Our DFT code, r²SCAN+rVV10 single point with density of states (20 atoms, 48 k-points, 384-point k-mesh for the density of states): 88 s on 16 vCPUs (AMD EPYC)."]}}